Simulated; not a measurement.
{"formula": "Ca4PdO6", "space_group": "R-3c", "property": "large polarons", "method": {"name": "r²SCAN, by Fröhlich's model and Feynman's solution of it, from the band masses, the Born charges and the vibrations at Γ", "program": "dft", "known_error": "In our tests on six simple semiconductors and halides, the electrons' coupling lay within 20% of the value that follows from measurements in five (listed by Devreese, arXiv:cond-mat/0004497) and was half of it in CuCl (whose measured phonon we took from memory), and holes, edges of d or f bands and compounds of Pb, Bi or Po weren't tested."}, "notes": ["Masses are in electron masses, at the polar phonons' energy from each band edge, and α is the Fröhlich coupling. The model leaves out short-range forces, which can trap a carrier whatever its α.", "Here k is in the reciprocal vectors of the cell that is given.", "The remaining notes are on the crystal's structure and ground state.", "In our tests on compounds of Rh, Ir, Pd, Pt or Au with oxygen or a halogen, the gap in r²SCAN was typically 30 to 50% narrower than HSE06's, which may itself be too wide."], "values": {"electron_frohlich_coupling": 3.67, "electron_polaron_binding_meV": 218, "electron_polaron_mass_m_e": null, "hole_frohlich_coupling": null, "hole_polaron_binding_meV": null, "hole_polaron_mass_m_e": null, "mean_longitudinal_polar_phonon_meV": 56}, "structure": {"cell": {"a": 9.28, "c": 11.182}, "sites": [["Ca", "6a", 0, 0, 0.25], ["Ca", "18e", 0.3662, 0, 0.25], ["Pd", "6b", 0, 0, 0], ["O", "36f", 0.0331, 0.1917, 0.3957]], "relaxed_in": "r²SCAN", "starting_structure": "a calculated one from the Materials Project"}, "ground_state": {"method": "r²SCAN", "program": "dft", "energy_above_hull_meV_per_atom": 0, "magnetic_order": "none"}, "notes_on_the_results": {"notes": ["ε∞ is 4.67 and ε₀ is 15.9, and 1/ε∞ − 1/ε₀, as a mean over directions, is 0.151. The longitudinal polar modes that screen most lie between 25 and 79 meV. One mean stands for them only roughly.", "Electrons, at Γ: the conductivity mass is 2.6, and α uses ⟨√m⟩² = 2.4, over 2 bands. Summed over the polar modes, α is 3.67, and with a mean phonon of 56 meV the length √(ħ/2mω) is 5.3 Å. The polaron is bound by 218 meV, and its mass is 6.7. With the band's anisotropy, the coupling adds to the polaron's mass, to first order, as α = 4.15 would in a round band. The bands' mixing, which is left out, would make the polaron heavier. By direction and band, the masses run from about 1.3 to 8.8 or more, so one mass stands for them only roughly. So heavy a carrier, with so short a length, may really be a small polaron, which this model doesn't describe. The band is no ellipsoid, and by a rough estimate its warping could change the polaron's mass by over a fifth. So the polaron's mass counts as no value.", "Holes, at Γ: the conductivity mass is 2.2, and α uses ⟨√m⟩² = 2.0. Summed over the polar modes, α is 3.45, and with a mean phonon of 56 meV the length √(ħ/2mω) is 5.8 Å. The polaron is bound by 203 meV, and its mass is 4.7. So heavy a carrier, with so short a length, may really be a small polaron, which this model doesn't describe. None of these numbers for the holes counts as a value, since in r²SCAN another valley at the zone-boundary point k = (0.5, 0.5, 0), or a flat stretch of the band, lies within 0.05 eV of their edge, and the model leaves that out.", "Each band within 0.12 eV of an edge is calculated out to 0.4 Å⁻¹ from it, and interpolated smoothly between the calculated directions. The conductivity mass is from the carriers' mean squared speed in those bands, by Boltzmann's weights. Their kT is set to two fifths of the phonons' energy, so that a parabolic band's current would be carried at that energy.", "For the coupling and the range of masses, a band is taken as a parabola in each direction, which understates α and the polaron's mass where it flattens further out. Where it doesn't reach the phonons' energy, the parabola is fitted where it comes nearest to that, and is rough. In the coupling, a split-off band counts by its Boltzmann factor at 300 K, or is left out if it's over 0.04 eV away and flat in some direction. A polaron's mass is the conductivity mass times the factor that Feynman's whole solution gives for the ellipsoid that best fits its band."]}, "run_times": {"this_property": ["r²SCAN DFPT Γ-point phonons, permittivity and Born charges with their ground state (22 atoms, 54 k-points, 54-point k-mesh for the density and further k-points of its own for the field's response): 77 s on 16 vCPUs (AMD EPYC).", "r²SCAN single point with band energies, 3 runs (22 atoms, 32 k-points): from 7 s (bands at 37 k-points) to 10 s (bands at 56 k-points) on 16 vCPUs, summing to 25 s.", "r²SCAN single point with band energies (22 atoms, 32 k-points, bands at 17 k-points): 12 s on 4 vCPUs (AMD EPYC).", "Together these used 28 vCPU-minutes."]}}